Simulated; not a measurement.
{"formula": "SrPdF6", "space_group": "R-3m", "property": "band gap", "method": {"name": "HSE06, without phonons or spin–orbit coupling, but for the values that name the coupling", "program": "dft", "known_error": "We have no test on such crystals, and in our tests on nine compounds of Pd, Pt or Ir without moments, none an oxide, fluoride or chloride, HSE06 missed the measured gap by 0.3 eV on average, either way."}, "notes": ["If this gap lies between the filled and the empty d levels of Pd, excitations within that shell can absorb light far below it.", "HSE06's band edges were sought on its k-mesh, at points where the ground state's bands lie at or near their edges, and where its own levels pointed to a narrower gap. So a place that symmetry doesn't fix is usually taken from those bands, and is only rough.", "Coordinates of k are in the reciprocal axes of the conventional cell."], "caution": "The crystal's structure or ground state is in some doubt; see the notes after the results.", "values": {"band_gap_eV": 4.23, "gap_type": "indirect", "valence_top_at": "zone-boundary point k = (0.5, 0.5, 0)", "conduction_bottom_at": "Γ", "least_direct_gap_eV": 4.34, "least_direct_gap_at": "near k = (0.33, 0.67, 0.27)", "band_gap_with_spin_orbit_eV": 4.2}, "structure": {"cell": {"a": 7.236, "c": 6.922}, "sites": [["Sr", "3a", 0, 0, 0], ["Pd", "3b", 0, 0, 0.5], ["F", "18h", 0.1188, 0.8812, 0.6733]], "relaxed_in": "r²SCAN", "starting_structure": "a calculated one from the Alexandria database"}, "ground_state": {"method": "r²SCAN", "program": "dft", "energy_above_hull_meV_per_atom": 7, "band_gap_eV": 2.47, "magnetic_order": "none"}, "notes_on_the_results": {"notes": ["The gap with spin–orbit coupling is HSE06's, less the 0.03 eV that the coupling takes from the gap in r²SCAN on this structure.", "The remaining notes are on the crystal's structure and ground state.", "The crystal lies 7 meV per atom above another structure of this formula, one built by analogy with a form of BaIrF₆, in space group R-3."]}, "run_times": {"this_property": ["HSE06 single point with band energies (8 atoms, 5×5×5 k-mesh, bands at 5 k-points): 13 s on 16 vCPUs (AMD EPYC).", "r²SCAN+SOC single point with band energies (8 atoms, 100 k-points, with a search for the band edges over many further k-points): 10 s on 16 vCPUs (AMD EPYC).", "Together these used 6.1 vCPU-minutes.", "Of these, the runs added for a study of the band edges with spin–orbit coupling (methods run: r²SCAN+SOC) used 2.7 vCPU-minutes.", "A calculation may also rest on runs that weren't added for it."]}}